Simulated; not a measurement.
{"formula": "Sr3Ga4Ge4", "space_group": "C2/m", "property": "Bader charges", "method": {"name": "r²SCAN, with Bader's analysis of the density", "program": "our DFT code", "known_error": "In our tests on over 100 crystals, our DFT code's and VASP's mean charges of an element differed by 0.01 e in the median, and by about 0.3 e at most, in perchlorates, where our DFT code's match a calculation with all the electrons."}, "notes": ["Sites are numbered by element in the order of the structure's list, and are given only where an element's atoms differ by 0.05 e or more.", "A Bader charge is not an oxidation state: in a salt it's usually smaller, and in an alloy it also counts how the atoms share the space.", "Our own script averages the atoms' charges, and gives any maximum of the density on a bond between two like atoms of a non-metal or metalloid to those atoms.", "Electrons between the atoms, as in an electride, count as an atom's unless the density has a maximum there."], "values": {"mean_charges_e": {"Sr": 1.36, "Ga": -0.2, "Ge": -0.83}, "charges_of_unlike_sites_e": {"Ga1": -0.38, "Ga2": -0.02, "Ge1": -0.77, "Ge2": -0.88}, "mean_basin_volumes_Å3": {"Sr": 20.1, "Ga": 22.5, "Ge": 27.5}}, "structure": {"cell": {"a": 25.331, "b": 4.257, "c": 4.901, "beta": 100}, "sites": [["Sr", "2a", 0, 0, 0], ["Sr", "4i", 0.3541, 0, 0.8737], ["Ga", "4i", 0.0956, 0, 0.51], ["Ga", "4i", 0.2467, 0, 0.256], ["Ge", "4i", 0.1954, 0, 0.699], ["Ge", "4i", 0.4514, 0, 0.3868]], "relaxed_in": "r²SCAN", "starting_structure": "a calculated one from the Alexandria database"}, "ground_state": {"method": "r²SCAN", "program": "our DFT code", "energy_above_hull_meV_per_atom": 50, "magnetic_order": "none"}, "run_times": {"this_property": ["Our DFT code, r²SCAN single point with Bader charges (11 atoms, 400 k-points): 16 s on 16 vCPUs (AMD EPYC)."]}}